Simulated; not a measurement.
{"formula": "EuSnF7", "space_group": "P2_1/c", "property": "electric field gradients and quadrupole couplings", "method": {"name": "r²SCAN", "program": "dft", "known_error": "In our tests on 74 crystals, none a known magnet or with a U, 83 quadrupole couplings lay typically 10% from the measured ones, but small ones can be far off, and in four salts with nearly degenerate d orbitals Fe's Mössbauer splittings were mostly 1.6 to 3 times too large."}, "notes": ["The gradients are for atoms at rest. Vzz is the tensor's principal value of largest size. A site's number counts its element's sites in the structure's order.", "Spin–orbit coupling is left out, which can move the gradients at and beside Eu and Sn. In our tests it moved some heavy elements' by next to nothing, and Bi's in Bi₂Se₃ by over half.", "The gradients are those of the magnetic state, whose order, uneven filling of the orbitals or slight distortion can give a site a gradient or an asymmetry that the structure's symmetry forbids. Where it makes a site's atoms differ, the largest is given.", "The remaining notes are on the crystal's structure and ground state.", "r²SCAN puts Eu's filled 4f levels too high, which narrows the gap of a compound of divalent Eu or closes it, and its volume can be 5% too small. It also binds trivalent Eu too weakly, by about 0.6 eV for each Eu atom beyond its usual error, in our test against measurement.", "Beside the open 4f shell of trivalent Ce, Eu or Yb, the gap in r²SCAN usually opens at the 4f levels, and was 4 to 8 times too narrow in our tests on five oxides.", "With spin–orbit coupling a gap in r²SCAN is usually too narrow, so it needn't be nearer the real one than the gap without.", "r²SCAN can choose the wrong magnetic order, or give one to a crystal that really has none."], "caution": "The crystal's structure or ground state is in some doubt; see the notes after the results.", "values": {"sites": {"Eu": {"Vzz_1e21_V_per_m2": null}, "Sn": {"Vzz_1e21_V_per_m2": -1.24, "asymmetry": 0.22}, "F1": {"Vzz_1e21_V_per_m2": 12.5, "asymmetry": 0.12, "Vzz_axis": "towards a neighbouring Sn"}, "F2": {"Vzz_1e21_V_per_m2": 5.27, "asymmetry": 0.48, "Vzz_axis": "at 21° to its shortest bond (to Eu)"}, "F3": {"Vzz_1e21_V_per_m2": 12.6, "asymmetry": 0.02, "Vzz_axis": "towards a neighbouring Sn"}, "F4": {"Vzz_1e21_V_per_m2": 12.8, "asymmetry": 0.09, "Vzz_axis": "towards a neighbouring Sn"}, "F5": {"Vzz_1e21_V_per_m2": 12.3, "asymmetry": 0.08, "Vzz_axis": "towards a neighbouring Sn"}, "F6": {"Vzz_1e21_V_per_m2": 13.1, "asymmetry": 0.1, "Vzz_axis": "towards a neighbouring Sn"}, "F7": {"Vzz_1e21_V_per_m2": 13.6, "asymmetry": 0.04, "Vzz_axis": "towards a neighbouring Sn"}}}, "structure": {"cell": {"a": 9.043, "b": 5.621, "c": 12.167, "beta": 118.07}, "sites": [["Eu", "4e", 0.1876, 0.2417, 0.2656], ["Sn", "4e", 0.2724, 0.7424, 0.0434], ["F", "4e", 0.0265, 0.737, 0.9472], ["F", "4e", 0.0366, 0.5931, 0.7353], ["F", "4e", 0.259, 0.5485, 0.1738], ["F", "4e", 0.269, 0.0239, 0.1384], ["F", "4e", 0.2825, 0.0523, 0.4582], ["F", "4e", 0.2876, 0.5527, 0.4179], ["F", "4e", 0.4819, 0.2302, 0.3606]], "relaxed_in": "r²SCAN", "starting_structure": "a calculated one from the Materials Project"}, "ground_state": {"method": "r²SCAN", "program": "dft", "energy_above_hull_meV_per_atom": 0, "magnetic_order": "ferromagnetic", "kind_of_order_is_decided_in_this_method": false}, "notes_on_the_results": {"notes": ["In 10²¹ V/m², Vzz comes out as −6.46 (asymmetry 0.60) at Eu. That isn't given as a value, since the f shell isn't half full, and this calculation can't be relied on for which of its orbitals are filled.", "By Löwdin's projections, F4's p orbital along the axis of Vzz holds 1.76 electrons, and the two across it 1.93 each on average; F6's p orbital along the axis of Vzz holds 1.75 electrons, and the two across it 1.93 each on average; F7's p orbital along the axis of Vzz holds 1.75 electrons, and the two across it 1.94 each on average. These counts move charge from anions to cations, so they compare only between sites with like neighbours, and to about 0.03 electron. In our tests an imbalance of under 0.2 electron followed the gradient poorly.", "The remaining notes are on the crystal's structure and ground state.", "Its Eu has a moment of about 6 μB, which marks it as trivalent, or nearly so. The real trivalent ion has no moment in its ground state, since its orbital moment, which is left out here, cancels its spin. r²SCAN also puts its one empty majority-spin 4f level at or just above the Fermi level, which closes any real gap or makes it far too narrow.", "The magnetic order is undecided, since the lowest states are too close to rank with confidence.", "The ground state's band edges weren't searched for again with spin–orbit coupling, so its gap with that may be too wide."]}, "run_times": {"this_property": ["r²SCAN single point with electric field gradients (36 atoms, 96 k-points, spin-polarised): 3.9 min on 16 vCPUs (AMD EPYC).", "r²SCAN single point (36 atoms, 96 k-points, spin-polarised): 4.5 min on 16 vCPUs (AMD EPYC).", "Together these used 2.2 vCPU-hours."]}}